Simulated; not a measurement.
{"formula": "LaPdCuSn2", "space_group": "P4/nmm", "property": "relaxed structure and formation energy", "method": {"name": "r²SCAN", "program": "dft", "known_error": "On alloys and other crystals with few anions or none in our tests, it missed measured formation enthalpies by 0.05 eV per atom and volumes by 1.5% on average. Its competing phases and elements may have used any of our builds. Put on one zero, their energies agreed within 0.13 meV per atom in nine of ten, but about one magnetic run in fifty ended in another state."}, "notes": ["A learned potential took the relaxation's first steps, and DFT finished it. No distortion of lower symmetry was looked for, except any that an order of spins or orbitals brings, so the crystal may be unstable against one.", "The values with spin–orbit coupling rest on a further run, with no atom moved. All the others leave it out.", "The hull is built from a list of measured and predicted phases of these elements, in the same method. Most of those were relaxed by a learned potential and then loosely by DFT, which in a few left the potential's cell as it was.", "In our tests the cohesive energies of 22 transition metals missed by 0.4 eV per atom on average, and a compound carries its elements' errors in proportion.", "The states at the Fermi level are averaged over about 0.1 eV.", "A label such as Sn1 counts that element's sites, in the structure's order.", "The formation energy is relative to double hcp La, fcc Pd (ferromagnetic in r²SCAN, unlike the real metal; the moments lower that metal by about 10 meV per Pd atom), fcc Cu and grey Sn.", "Our list of phases has no other structure of this formula, so none was compared.", "r²SCAN puts grey tin, the reference for Sn, about 0.1 eV per atom too far below white tin, the metal (against the real difference in Mehl et al., arXiv:2010.07168). So a metal's formation energy can be about 0.1 eV too high for each Sn atom, as our fit to measured intermetallics also finds, with a wide scatter. That changes its energy above the hull only where elemental Sn is a competing phase."], "values": {"formation_energy_eV_per_atom": -0.669, "energy_above_hull_meV_per_atom": 19, "cohesive_energy_eV_per_atom": 4.36, "band_gap_eV": 0.0, "states_at_fermi_level_per_eV_per_atom": 0.41, "unenhanced_sommerfeld_coefficient_mJ_per_K2_per_mol_of_atoms": 0.97, "density_g_per_cm3": 8.22, "volume_Å3_per_atom": 22.08, "magnetic_order": "none", "formation_energy_with_spin_orbit_eV_per_atom": -0.668, "band_gap_with_spin_orbit_eV": 0.0, "states_at_fermi_level_with_spin_orbit_per_eV_per_atom": 0.41, "dimensions_of_bonding": 3, "is_polar": false, "nearest_neighbours_Å": {"Cu–Sn": 2.55, "Pd–Sn": 2.67, "La–Sn": 3.45}, "neighbours": {"La": "8 Sn (4 at 3.45 and 4 at 3.54 Å), 4 Pd at 3.45 Å and 4 Cu at 3.50 Å [1 more Sn at 3.97 Å]", "Pd": "4 Sn at 2.67 Å, 4 Pd at 3.23 Å and 4 La at 3.45 Å", "Cu": "5 Sn (1 at 2.55 and 4 at 2.66 Å) and 4 La at 3.50 Å", "Sn1": "4 Cu at 2.66 Å, 4 Sn at 3.23 Å and 4 La at 3.54 Å [distorted cuboctahedron]", "Sn2": "1 Cu at 2.55 Å, 4 Pd at 2.67 Å and 4 La at 3.45 Å [1 more La at 3.97 Å]"}, "lowest_mixture_of_other_formulas": [{"formula": "La3Pd4Sn6", "space_group": "Pnma", "share_of_atoms": 0.65, "formation_energy_eV_per_atom": -0.867, "structure_is_from": "the Materials Project"}, {"formula": "LaCu2Sn2", "space_group": "P4/nmm", "share_of_atoms": 0.25, "formation_energy_eV_per_atom": -0.501, "structure_is_from": "the Materials Project"}, {"formula": "Cu", "share_of_atoms": 0.1}], "energy_above_that_mixture_meV_per_atom": 19}, "structure": {"origin_choice": 2, "cell": {"a": 4.566, "c": 10.591}, "sites": [["La", "2c", 0.25, 0.25, 0.2443], ["Pd", "2a", 0.75, 0.25, 0], ["Cu", "2c", 0.25, 0.25, 0.6287], ["Sn", "2b", 0.75, 0.25, 0.5], ["Sn", "2c", 0.25, 0.25, 0.8694]], "relaxed_in": "r²SCAN", "before_relaxation": {"source": "a calculated one from the Open Quantum Materials Database", "space_group": "P4/nmm", "origin_choice": 2, "cell": {"a": 4.581, "c": 10.667}, "sites": [["La", "2c", 0.25, 0.25, 0.2434], ["Pd", "2a", 0.75, 0.25, 0], ["Cu", "2c", 0.25, 0.25, 0.63], ["Sn", "2b", 0.75, 0.25, 0.5], ["Sn", "2c", 0.25, 0.25, 0.869]]}}, "notes_on_the_results": {"notes": ["No lower state came from starting with parallel or opposed spins."]}, "run_times": {"relaxation_and_ground_state": ["The learned potential PET-MAD, first guess at the structure, which DFT may not use (10 atoms): 11 s on 4 vCPUs (Intel Xeon).", "r²SCAN single point, 9 runs: from 15 s (10 atoms, 144 k-points, light settings) to 62 s (20 atoms, 72 k-points, spin-polarised, light settings) on 4 vCPUs (Intel Xeon), summing to 5.0 min.", "r²SCAN single point, 2 runs (20 atoms, 72 k-points, spin-polarised, light settings): 20 to 28 s each on 16 vCPUs (Intel Xeon).", "r²SCAN relaxation (10 atoms, 192 k-points, 4 steps): 5 s on 16 vCPUs (AMD EPYC).", "r²SCAN single point with band energies (10 atoms, 196 k-points, bands at 121 k-points): 11 s on 16 vCPUs (Intel Xeon).", "r²SCAN single point with density of states (10 atoms, 147 k-points, 1,176-point k-mesh for the density of states): 11 s on 16 vCPUs (Intel Xeon).", "r²SCAN+SOC single point with density of states (10 atoms, 147 k-points, 1,176-point k-mesh for the density of states): 65 s on 16 vCPUs (Intel Xeon).", "Together these used 58 vCPU-minutes."]}}